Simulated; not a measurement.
{"formula": "HfP2S6", "space_group": "Fdd2", "property": "relaxed structure and formation energy", "method": {"name": "r²SCAN+rVV10", "program": "dft", "known_error": "On compounds with a large volume per atom in our tests, it missed measured formation enthalpies by 0.06 eV per atom and volumes by 1.7% on average. Its competing phases and elements may have used any of our builds. Put on one zero, their energies agreed within 0.13 meV per atom in nine of ten, but about one magnetic run in fifty ended in another state."}, "notes": ["A learned potential took the relaxation's first steps, and DFT finished it. No distortion of lower symmetry was looked for, except any that an order of spins or orbitals brings, so the crystal may be unstable against one.", "The values with spin–orbit coupling rest on a further run, with no atom moved. All the others leave it out.", "The hull is built from a list of measured and predicted phases of these elements, in the same method. Most of those were relaxed by a learned potential and then loosely by DFT, which in a few left the potential's cell as it was.", "In our tests the cohesive energies of 22 transition metals missed by 0.4 eV per atom on average, and a compound carries its elements' errors in proportion.", "A label such as S1 counts that element's sites, in the structure's order.", "The formation energy is relative to hcp Hf, black P (measured enthalpies usually start from red P or else from white P, which lies higher) and orthorhombic S₈.", "The gap in r²SCAN+rVV10 is typically 20 to 30% too narrow, by our tests."], "values": {"formation_energy_eV_per_atom": -0.781, "energy_above_hull_meV_per_atom": 0, "cohesive_energy_eV_per_atom": 4.36, "band_gap_eV": 2.58, "gap_is_direct": false, "least_direct_gap_eV": 2.7, "density_g_per_cm3": 3.06, "volume_Å3_per_atom": 26.1, "magnetic_order": "none", "formation_energy_with_spin_orbit_eV_per_atom": -0.78, "band_gap_with_spin_orbit_eV": 2.57, "least_direct_gap_with_spin_orbit_eV": 2.65, "dimensions_of_bonding": 3, "is_polar": true, "nearest_neighbours_Å": {"P–S": 2.02, "Hf–S": 2.54}, "neighbours": {"Hf": "6 S (2 at 2.54 and 4 at 2.55 Å) and 2 P at 3.06 Å [2 more P at 3.65 Å]", "P": "3 S (1 at 2.02 and 2 at 2.03 Å), 1 P at 2.22 Å and 1 Hf at 3.06 Å", "S1": "1 P at 2.02 Å and 1 Hf at 2.55 Å (P–S–Hf 83°)", "S2": "1 P at 2.03 Å and 1 Hf at 2.55 Å (P–S–Hf 83°)", "S3": "1 P at 2.03 Å and 1 Hf at 2.54 Å (P–S–Hf 105°)"}, "lowest_mixture_of_other_formulas": [{"formula": "HfP2S7", "space_group": "Fddd", "share_of_atoms": 0.741, "formation_energy_eV_per_atom": -0.721, "structure_is_by_analogy": true}, {"formula": "PS", "space_group": "P2_1/c", "share_of_atoms": 0.148, "formation_energy_eV_per_atom": -0.182, "structure_is_by_analogy": true}, {"formula": "HfS2", "space_group": "P-3m1", "share_of_atoms": 0.111, "formation_energy_eV_per_atom": -1.806, "structure_is_from": "the Materials Project"}], "energy_above_that_mixture_meV_per_atom": -19}, "structure": {"cell": {"a": 7.678, "b": 11.352, "c": 21.563}, "sites": [["Hf", "8a", 0, 0, 0], ["P", "16b", 0.1121, 0.0615, 0.1615], ["S", "16b", 0.0137, 0.2226, 0.9858], ["S", "16b", 0.0091, 0.2254, 0.1694], ["S", "16b", 0.012, 0.2726, 0.331]], "relaxed_in": "r²SCAN+rVV10", "before_relaxation": {"source": "a calculated one from the Materials Project", "space_group": "Fdd2", "cell": {"a": 7.994, "b": 11.411, "c": 21.69}, "sites": [["Hf", "8a", 0, 0, 0], ["P", "16b", 0.1084, 0.0615, 0.1625], ["S", "16b", 0.0102, 0.2214, 0.9845], ["S", "16b", 0.0148, 0.2252, 0.1714], ["S", "16b", 0.0255, 0.2741, 0.3315]]}}, "notes_on_the_results": {"notes": ["Through its 6 S, Hf shares edges with 2 P, and corners with 2 P. Through its 3 S, P shares an edge with 1 Hf, and a corner with 1 Hf.", "The PS in the mixture lies 24 meV per atom below a measured form, which is in space group C2/c (COD 2106562).", "Another structure of this formula, one from our own calculations in space group R3, lies 4 meV per atom below the crystal, which counts as a tie, and its volume is about 11% smaller.", "The relaxed crystal is itself among the listed phases, one from the Materials Project, and the Materials Project or the COD lists a sample in its space group.", "No moments survive from a start with parallel spins.", "The band gap is indirect, from a point near k = (0.47, 0.29, 0) to Γ. The least direct gap lies at a point near k = (0.52, 0, 0). Here k is in the reciprocal axes of the conventional cell."]}, "run_times": {"relaxation_and_ground_state": ["r²SCAN+rVV10 single point, 3 runs (18 atoms): from 8 s (15 k-points) to 23 s (96 k-points) on 4 vCPUs (AMD EPYC), summing to 54 s.", "r²SCAN+rVV10 relaxation (18 atoms, 24 k-points, 8 steps): 29 s on 4 vCPUs (AMD EPYC 9R45).", "r²SCAN+rVV10 single point with band energies, 3 runs (18 atoms, 24 k-points): from 32 s (bands at 10 k-points) to 94 s (bands at 54 k-points) on 4 vCPUs (Intel Xeon), summing to 2.9 min.", "r²SCAN+rVV10+SOC single point with band energies (18 atoms, 15 k-points, bands at 13 k-points): 78 s on 4 vCPUs (Intel Xeon 6975P-C).", "Together these used 22 vCPU-minutes."]}}